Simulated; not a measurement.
{"material": "TiN(001) on BaO(110) (rock salt structure)", "family": "metal films on oxides and halides", "design": {"metal": "TiN(001)", "substrate": "BaO(110)"}, "interface": "TiN(001) on BaO(110) (rock salt structure)", "metal_structure": "rock salt", "model": "A clean film on a clean face, at 0 K. It is strained to a common cell with at least six of its atoms to a layer, and never to a smaller one or a multiple of that, even where the two lattices match, so it usually meets the face at many different sites. The work of adhesion is the work to part them, or twice the metal's surface energy if that is less. The contact angle follows from it by the Young–Dupré equation.", "method": "r²SCAN+rVV10 with PAW at 450 eV, in the DFT code. The learned potential PET-MAD searched for the face's reconstruction and the film's placing, and DFT relaxed the lowest that it found, with the ceramic's lower half held and the film's outer layers rigid. There is no dipole correction. Each material's crystal and surface energy, and an insulator's band edges, were calculated once beforehand, and aren't among this design's timed runs.", "check_against_measurements": {"summary": "The work of adhesion was compared with published wetting, mostly read at second hand (Harding 1970, Ogino 1973, Li 1992, Gladkikh 2015, and others). Nearly all is of liquid drops, whose works were divided by 0.78, the median ratio of the liquids' measured tensions to the calculated surface energies. On 46 pairs, changes were 0.73 J/m² off, against 0.84 for predicting none, but changes of substrate alone were no better than predicting none, and Fe, Co and Ni on silica came out about 1 J/m² too low. So the least change is supported only for a change of metal. A single contact angle, fitted to all pairs, does better, at 0.60. Pairs that reacted in the laboratory were left out, though some are allowed here, such as Ti on MgO. The angle was not scored, and the height and the barrier are unchecked. Three pairs that were found later, on Y₂O₃ and BaTiO₃, were missed by 0.4 to 0.6 J/m², and leave those figures nearly as they are. Only 16 of the listed crystals were compared, so the rest are unchecked, as are films of Sb, Bi and compounds.", "properties": {"work of adhesion": {"bar": "missed, with an error in a change of 0.73 J/m² where at most 0.45 was allowed, and 73% of signs right where 80% were needed", "least_change_taken_as_resolved": "0.8 J/m²"}}, "failed": {"a work of adhesion's change between two substrates": "an error in a change of 0.68 J/m², against a bar of 0.45 and 0.60 for predicting no change"}}, "warnings": ["A barrier below about 1 eV may be no barrier at all, since r²SCAN's Fermi level stops near its own conduction edge, which lies up to 0.8 eV below HSE06's.", "The film is perfectly ordered, and none of its elements is let gather at a face. Its contact angle is only formal."], "caution": "Some of these results are doubtful; see the notes after them.", "work_of_adhesion_J_per_m2": 1.14, "work_to_part_J_per_m2": 1.14, "work_to_part_before_sides_relax_J_per_m2": 2.35, "work_to_part_by_PET_MAD_J_per_m2": 0.94, "given_back_as_sides_relax_J_per_m2": {"film": 0.62, "ceramic": 0.59}, "contact_angle_degrees": 111, "metal_surface_energy_J_per_m2": 1.78, "ceramic_surface_energy_mean_of_both_faces_J_per_m2": 1.03, "first_layer_above_highest_ceramic_atom_angstrom": 2.08, "first_layer_to_nearest_ceramic_atom": {"N–Ba": {"least_angstrom": 2.65, "mean_angstrom": 3.24, "film_atoms": 9, "film_atoms_near_the_least": 3, "near_means_within_angstrom": 0.35}, "N–O": {"least_angstrom": 2.87, "mean_angstrom": 3.04, "film_atoms": 9, "film_atoms_near_the_least": 8, "near_means_within_angstrom": 0.35}, "Ti–Ba": {"least_angstrom": 2.92, "mean_angstrom": 3.38, "film_atoms": 9, "film_atoms_near_the_least": 2, "near_means_within_angstrom": 0.35}, "Ti–O": {"least_angstrom": 1.84, "mean_angstrom": 3.13, "film_atoms": 9, "film_atoms_near_the_least": 3, "near_means_within_angstrom": 0.35}}, "in_the_top_angstrom_of_a_cell_of_the_bare_face": "1 Ba and 1 O", "area_angstrom2": 86.1, "film_principal_strains": [0.0663, 0.0053], "angle_as_laid_between_film_shortest_in_plane_bond_and_face_shortest_repeat_degrees": 35.3, "k_mesh": [4, 2, 1], "electron_barrier_with_HSE06_edges_eV": -0.17, "ceramic_HSE06_gap_on_its_mesh_eV": 3.27, "barrier_range_over_the_middle_atoms_eV": 0.86, "barrier_definition": "The bulk's HSE06 conduction edge, lined up on the electrostatic potential at the slab's middle atoms, less the slab's r²SCAN+rVV10 Fermi level. The range is the span of those atoms' line-ups. That span is between single sites of a thin, relaxed slab, and isn't the mean's error. In 173 test designs the innermost atoms alone moved the mean by at most about 0.25 eV.", "bulk_HSE06_and_r2SCAN_edges_seconds_on_16_CPUs": 16, "structure_relaxed_by_PET_MAD": {"cell_angstrom": [[3.902, 5.518, 0.0], [-11.705, 5.518, 0.0], [0.0, 0.0, 27.643]], "elements": ["Ba", "Ba", "Ba", "Ba", "O", "O", "O", "O", "Ba", "Ba", "Ba", "Ba", "O", "O", "O", "O", "Ba", "Ba", "Ba", "Ba", "O", "O", "O", "O", "Ba", "Ba", "Ba", "Ba", "O", "O", "O", "O", "Ba", "Ba", "Ba", "Ba", "O", "O", "O", "O", "Ti", "Ti", "Ti", "Ti", "Ti", "Ti", "Ti", "Ti", "Ti", "N", "N", "N", "N", "N", "N", "N", "N", "N", "Ti", "Ti", "Ti", "Ti", "Ti", "Ti", "Ti", "Ti", "Ti", "N", "N", "N", "N", "N", "N", "N", "N", "N", "Ti", "Ti", "Ti", "Ti", "Ti", "Ti", "Ti", "Ti", "Ti", "N", "N", "N", "N", "N", "N", "N", "N", "N", "Ti", "Ti", "Ti", "Ti", "Ti", "Ti", "Ti", "Ti", "Ti", "N", "N", "N", "N", "N", "N", "N", "N", "N"], "positions_angstrom": [[-5.854, 8.338, 5.5], [-5.854, 2.82, 5.5], [1.949, 2.82, 5.5], [-1.952, 2.82, 5.5], [-5.854, 5.201, 5.7], [-1.952, 5.201, 5.7], [-9.756, 5.201, 5.7], [1.949, 5.201, 5.7], [-7.805, 5.526, 7.325], [-3.903, 5.526, 7.325], [-0.001, 0.008, 7.325], [-0.001, 5.526, 7.325], [-7.805, 8.262, 7.235], [-3.903, 8.262, 7.235], [-0.002, 2.745, 7.235], [-3.903, 2.745, 7.235], [-5.852, 8.277, 9.32], [-5.852, 2.759, 9.32], [1.951, 2.759, 9.32], [-1.951, 2.759, 9.32], [-5.852, 5.518, 9.32], [-1.951, 5.518, 9.32], [-9.754, 5.518, 9.32], [1.951, 5.518, 9.32], [-7.706, 5.521, 11.328], [-4.002, 5.576, 11.316], [0.088, 0.024, 11.056], [0.073, 5.502, 11.135], [-7.709, 8.315, 11.313], [-3.822, 8.232, 11.424], [-0.015, 2.766, 11.139], [-3.971, 2.688, 11.389], [-5.898, 8.566, 13.136], [-5.74, 2.586, 13.201], [1.946, 2.557, 13.057], [-1.803, 3.138, 13.166], [-5.947, 5.72, 13.578], [-2.716, 5.461, 13.667], [-9.768, 5.596, 12.692], [0.308, 4.514, 13.743], [-5.419, 8.901, 16.088], [-5.915, 5.751, 15.412], [-2.445, 8.386, 16.099], [-8.402, 9.509, 16.032], [-8.885, 6.364, 15.99], [-11.356, 9.958, 15.594], [-8.02, 12.484, 16.033], [-14.619, 11.043, 15.555], [-11.088, 13.166, 16.037], [-4.151, 7.14, 15.745], [-4.59, 4.008, 15.738], [-12.861, 12.135, 15.801], [-7.177, 7.697, 15.734], [-3.725, 10.115, 15.802], [-10.166, 8.227, 15.786], [-6.71, 10.689, 15.845], [-13.17, 8.761, 15.792], [-9.734, 11.325, 15.827], [-3.659, 10.183, 17.971], [-4.154, 7.004, 17.954], [-4.545, 4.096, 17.923], [-6.72, 10.729, 17.988], [-7.136, 7.603, 17.943], [-9.808, 11.302, 17.955], [-10.209, 8.299, 17.948], [-12.825, 11.915, 17.93], [-13.21, 8.953, 17.904], [-5.421, 8.889, 17.993], [-5.854, 5.836, 17.887], [-2.4, 8.31, 17.99], [-8.455, 9.495, 17.961], [-8.89, 6.438, 17.944], [-11.507, 10.118, 17.868], [-8.035, 12.56, 17.956], [-14.532, 10.756, 17.84], [-11.067, 13.192, 17.941], [-5.427, 8.898, 20.03], [-5.86, 5.833, 20.03], [-2.392, 8.285, 20.03], [-8.461, 9.511, 20.03], [-8.895, 6.446, 20.03], [-11.496, 10.124, 20.03], [-8.028, 12.577, 20.03], [-14.531, 10.738, 20.03], [-11.062, 13.19, 20.03], [-4.126, 7.059, 20.03], [-4.56, 3.994, 20.03], [-12.796, 11.964, 20.03], [-7.161, 7.672, 20.03], [-3.693, 10.124, 20.03], [-10.195, 8.285, 20.03], [-6.727, 10.738, 20.03], [-13.23, 8.898, 20.03], [-9.762, 11.351, 20.03], [-3.693, 10.124, 22.143], [-4.126, 7.059, 22.143], [-4.56, 3.994, 22.143], [-6.727, 10.738, 22.143], [-7.161, 7.672, 22.143], [-9.762, 11.351, 22.143], [-10.195, 8.285, 22.143], [-12.796, 11.964, 22.143], [-13.23, 8.898, 22.143], [-5.427, 8.898, 22.143], [-5.86, 5.833, 22.143], [-2.392, 8.285, 22.143], [-8.461, 9.511, 22.143], [-8.895, 6.446, 22.143], [-11.496, 10.124, 22.143], [-8.028, 12.577, 22.143], [-14.531, 10.738, 22.143], [-11.062, 13.19, 22.143]]}, "structure_relaxed_by_DFT": {"cell_angstrom": [[3.902, 5.518, 0.0], [-11.705, 5.518, 0.0], [0.0, 0.0, 27.643]], "elements": ["Ba", "Ba", "Ba", "Ba", "O", "O", "O", "O", "Ba", "Ba", "Ba", "Ba", "O", "O", "O", "O", "Ba", "Ba", "Ba", "Ba", "O", "O", "O", "O", "Ba", "Ba", "Ba", "Ba", "O", "O", "O", "O", "Ba", "Ba", "Ba", "Ba", "O", "O", "O", "O", "Ti", "Ti", "Ti", "Ti", "Ti", "Ti", "Ti", "Ti", "Ti", "N", "N", "N", "N", "N", "N", "N", "N", "N", "Ti", "Ti", "Ti", "Ti", "Ti", "Ti", "Ti", "Ti", "Ti", "N", "N", "N", "N", "N", "N", "N", "N", "N", "Ti", "Ti", "Ti", "Ti", "Ti", "Ti", "Ti", "Ti", "Ti", "N", "N", "N", "N", "N", "N", "N", "N", "N", "Ti", "Ti", "Ti", "Ti", "Ti", "Ti", "Ti", "Ti", "Ti", "N", "N", "N", "N", "N", "N", "N", "N", "N"], "positions_angstrom": [[-5.854, 8.338, 5.5], [-5.854, 2.82, 5.5], [1.949, 2.82, 5.5], [-1.952, 2.82, 5.5], [-5.854, 5.201, 5.7], [-1.952, 5.201, 5.7], [-9.756, 5.201, 5.7], [1.949, 5.201, 5.7], [-7.805, 5.526, 7.325], [-3.903, 5.526, 7.325], [-0.001, 0.008, 7.325], [-0.001, 5.526, 7.325], [-7.805, 8.262, 7.235], [-3.903, 8.262, 7.235], [-0.002, 2.745, 7.235], [-3.903, 2.745, 7.235], [-5.852, 8.277, 9.32], [-5.852, 2.759, 9.32], [1.951, 2.759, 9.32], [-1.951, 2.759, 9.32], [-5.852, 5.518, 9.32], [-1.951, 5.518, 9.32], [-9.754, 5.518, 9.32], [1.951, 5.518, 9.32], [-7.682, 5.515, 11.329], [-4.016, 5.573, 11.334], [0.076, 0.032, 11.106], [0.064, 5.517, 11.164], [-7.71, 8.325, 11.224], [-3.826, 8.233, 11.336], [-0.01, 2.768, 11.059], [-3.975, 2.703, 11.298], [-5.919, 8.576, 13.105], [-5.726, 2.545, 13.185], [1.93, 2.593, 13.036], [-1.811, 3.167, 13.092], [-5.935, 5.757, 13.492], [-2.707, 5.501, 13.598], [-9.718, 5.61, 12.675], [0.292, 4.536, 13.675], [-5.43, 8.854, 15.996], [-5.904, 5.773, 15.329], [-2.458, 8.415, 16.009], [-8.476, 9.576, 15.926], [-8.847, 6.306, 15.878], [-11.422, 9.98, 15.533], [-8.001, 12.489, 15.908], [-14.632, 10.996, 15.507], [-11.007, 13.021, 15.93], [-4.144, 7.126, 15.688], [-4.631, 4.036, 15.677], [-12.835, 12.095, 15.74], [-7.165, 7.67, 15.683], [-3.724, 10.109, 15.735], [-10.184, 8.255, 15.734], [-6.71, 10.679, 15.779], [-13.188, 8.768, 15.724], [-9.74, 11.318, 15.771], [-3.662, 10.178, 17.888], [-4.159, 6.978, 17.878], [-4.538, 4.093, 17.83], [-6.709, 10.717, 17.9], [-7.139, 7.577, 17.847], [-9.809, 11.308, 17.893], [-10.217, 8.303, 17.856], [-12.808, 11.878, 17.845], [-13.238, 8.973, 17.811], [-5.424, 8.878, 17.896], [-5.859, 5.825, 17.802], [-2.393, 8.297, 17.888], [-8.458, 9.496, 17.855], [-8.899, 6.432, 17.842], [-11.505, 10.111, 17.79], [-8.026, 12.55, 17.841], [-14.532, 10.746, 17.751], [-11.061, 13.176, 17.84], [-5.428, 8.89, 19.935], [-5.861, 5.825, 19.935], [-2.393, 8.277, 19.935], [-8.462, 9.503, 19.935], [-8.896, 6.438, 19.935], [-11.497, 10.116, 19.935], [-8.029, 12.569, 19.935], [-14.532, 10.73, 19.935], [-11.064, 13.182, 19.935], [-4.127, 7.051, 19.935], [-4.561, 3.986, 19.935], [-12.798, 11.956, 19.935], [-7.162, 7.664, 19.935], [-3.694, 10.116, 19.935], [-10.196, 8.277, 19.935], [-6.728, 10.73, 19.935], [-13.231, 8.89, 19.935], [-9.763, 11.343, 19.935], [-3.694, 10.116, 22.048], [-4.127, 7.051, 22.048], [-4.561, 3.986, 22.048], [-6.728, 10.73, 22.048], [-7.162, 7.664, 22.048], [-9.763, 11.343, 22.048], [-10.196, 8.277, 22.048], [-12.798, 11.956, 22.048], [-13.231, 8.89, 22.048], [-5.428, 8.89, 22.048], [-5.861, 5.825, 22.048], [-2.393, 8.277, 22.048], [-8.462, 9.503, 22.048], [-8.896, 6.438, 22.048], [-11.497, 10.116, 22.048], [-8.029, 12.569, 22.048], [-14.532, 10.73, 22.048], [-11.064, 13.182, 22.048]]}, "notes_on_the_results": {"known_limit": "The work to part is the strained film's, while the metal's surface energy is the unstrained one. The contact angle, the cap on the work of adhesion and any interface energy therefore mix the two, and may be biased where the strain changes the film's area by over 5%, as it does in this cell. The size of that bias wasn't calculated. The size of a negative barrier is unsure. Such a value says only that this method finds no barrier, with r²SCAN+rVV10's Fermi level above even HSE06's bulk conduction edge. Electrons can then enter the ceramic and bend its bands over 1 to 3 nm, so the value depends on the depth at which it's read, which here is the middle of a thin slab. On TiO₂ and titanates, and less so on NaTaO₃ and WO₃, a negative value may come more from the line-up than from bending, as it depends on which atoms place the edge. Which atoms place the edge correctly wasn't established.", "warnings": ["The ceramic's top, from which the height is taken, is at its highest O, and 0.54 Å above the bare face's. Of the atoms in its outer 1 Å, 3 of 4 O have risen by 0.55 to 0.73 Å, 1 of 4 O has sunk by 0.27 Å and 1 of 4 Ba has sunk by 0.10 Å. The rest have kept their heights within 0.1 Å."]}, "run_times": ["search of a film's placings with PET-MAD (112 atoms): 84 s on 16 vCPUs (Intel Xeon).", "r²SCAN+rVV10 relaxation of a slab, 5 runs (40 to 112 atoms): 28 to 351 s each on 16 vCPUs (AMD EPYC, Intel Xeon).", "r²SCAN+rVV10 levels of a slab (112 atoms): 51 s on 16 vCPUs (AMD EPYC)."]}